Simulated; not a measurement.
{"formula": "InSnSb", "space_group": "P3m1", "property": "band gap", "method": {"name": "HSE06, without phonons or spin–orbit coupling, but for the values that name the coupling", "program": "dft", "known_error": "In our tests HSE06 closed several narrow gaps, of up to 0.3 eV, and an optical one of 0.75 eV. A zero can also be false where the real crystal has a lower symmetry."}, "values": {"band_gap_eV": 0.0, "band_gap_with_spin_orbit_eV": 0.0}, "structure": {"cell": {"a": 4.281, "c": 5.438}, "sites": [["In", "1a", 0, 0, 0], ["Sn", "1b", "1/3", "2/3", 0.3588], ["Sb", "1c", "2/3", "1/3", 0.6628]], "relaxed_in": "r²SCAN+rVV10", "starting_structure": "a calculated one from the Alexandria database"}, "ground_state": {"method": "r²SCAN+rVV10", "program": "dft", "energy_above_hull_meV_per_atom": 110, "band_gap_eV": 0.0, "band_gap_with_spin_orbit_eV": 0.0, "magnetic_order": "none"}, "notes_on_the_results": {"notes": ["When HSE06 is made self-consistent with spin–orbit coupling, there is still no gap."]}, "run_times": {"this_property": ["HSE06 single point with band energies (3 atoms, 240 k-points, bands at 4 k-points): 53 s on 16 vCPUs (AMD EPYC).", "r²SCAN+SOC single point with band energies (3 atoms, 384 k-points, with a search for the band edges over many further k-points): 11 s on 16 vCPUs (AMD EPYC).", "HSE06+SOC single point with band energies (3 atoms, 240 k-points, bands at 2 k-points): 2.4 min on 16 vCPUs (AMD EPYC).", "r²SCAN single point, 2 runs (3 atoms): 7 s (135 k-points) and 22 s (2,916 k-points) on 4 vCPUs (AMD EPYC).", "r²SCAN single point with band energies (3 atoms, 486 k-points, bands at 250 k-points): 14 s on 4 vCPUs (AMD EPYC).", "Together these used 58 vCPU-minutes."]}}